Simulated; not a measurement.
{"formula": "IrPtGe4", "space_group": "I4_1/amd", "property": "Bader charges", "method": {"name": "r²SCAN, with Bader's analysis of the density", "program": "our DFT code", "known_error": "In our tests on over 100 crystals, our DFT code's and VASP's mean charges of an element differed by 0.01 e in the median, and by about 0.3 e at most, in perchlorates, where our DFT code's match a calculation with all the electrons."}, "notes": ["A Bader charge is not an oxidation state: in a salt it's usually smaller, and in an alloy it also counts how the atoms share the space.", "Our own script averages the atoms' charges, and gives any maximum of the density on a bond between two like atoms of a non-metal or metalloid to those atoms.", "Electrons between the atoms, as in an electride, count as an atom's unless the density has a maximum there.", "The values leave out spin–orbit coupling."], "values": {"mean_charges_e": {"Ir": -1.03, "Pt": -1.06, "Ge": 0.52}, "mean_basin_volumes_Å3": {"Ir": 21.2, "Pt": 21.7, "Ge": 15.7}}, "structure": {"origin_choice": 2, "cell": {"a": 5.966, "c": 11.866}, "sites": [["Ir", "4a", 0, 0.75, 0.125], ["Pt", "4b", 0, 0.25, 0.375], ["Ge", "16f", 0.2445, 0, 0]], "relaxed_in": "r²SCAN", "starting_structure": "a calculated one from the Alexandria database"}, "ground_state": {"method": "r²SCAN", "program": "our DFT code", "energy_above_hull_meV_per_atom": 29, "magnetic_order": "none"}, "run_times": {"this_property": ["Our DFT code, r²SCAN single point with Bader charges (12 atoms, 432 k-points): 38 s on 4 vCPUs (AMD EPYC)."]}}